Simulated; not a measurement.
{"title": "Ligand exchange on a hydrogen-ended face, on Si(111), with one H on each top Si atom: AlMe₃ monomer binds at Si–H and loses Me as CH₄", "sort": "ligand exchange on a hydrogen-ended face", "process": "Steps of this sort occur in a precursor's half-cycle of atomic layer deposition. These molecules and this surface are one of many combinations that were calculated for comparison, and need not be a working process.", "equation": "Si–H* + AlMe₃ → Si–AlMe₂* + CH₄", "notation": "A star marks what is bound to the surface. Me is methyl. AlMe₃ arrives as a monomer. Such compounds can form dimers or chains, and the energies leave out what it takes to part those.", "surface": "Si(111), with one H on each top Si atom", "molecules": ["AlMe₃, trimethylaluminium (TMA)", "CH₄, methane"], "series": [{"series": "on several surfaces: AlMe₃ monomer binds at X–H and loses Me as CH₄", "what_changes": "the surface", "here": "Si(111), with one H on each top Si atom"}, {"series": "on Si(111), with one H on each top Si atom: MMe₃ binds at Si–H and loses Me as CH₄", "what_changes": "the central atom M", "here": "Al (monomer)"}, {"series": "on Si(111), with one H on each top Si atom: AlL₃ binds at Si–H and loses L as HL", "what_changes": "the ligand L", "here": "Me (monomer)"}, {"series": "on Si(111), with one H on each top Si atom: a precursor of Al binds at Si–H and loses Me as CH₄", "what_changes": "the rest of the precursor", "here": "AlMe₃ monomer"}], "method": {"slab": "The slab was cut from the bulk crystal, with 3 bilayers and an H-capped back. The lowest bilayer and its H are held. The cell has r²SCAN+rVV10's own lattice constants. For this record DFT relaxed all but the 27 held atoms of the slab's 72 (Si₅₄H₁₈), in a periodic cell of 11.53 by 11.53 Å at 120° (1.15 nm²) that is 25 Å high. Any DFT that went into making the slab beforehand, as for its lattice constants, was done in our DFT code, another plane-wave PAW code.", "dft": "Plane-wave PAW DFT in VASP 6.6.1, with a cutoff of 500 eV, a 2×2 mesh of k-points shifted from Γ by 0.5 and 0.5 of a step, Gaussian smearing of 0.01 eV and a dipole correction. Each gas is one molecule in a box, at the same cutoff. The PAW datasets are VASP's Al, C_GW_new, H_GW and Si, whose projectors are applied in real space on slabs. Structures were converged on r²SCAN+rVV10's own forces, to 0.03 eV/Å unless a doubt says otherwise, by our optimiser, in which a learned potential only chooses the next point. Each energy is then a single point from a fresh start, with its total moment held at a whole number. Where a closed shell on a slab had orbitals that polarise easily, or a narrow gap, a start with opposed moments was tried too, and a triplet if that won, if the gap was narrow or, in r²SCAN+rVV10, if one atom had filled and empty levels close together. A molecule with a small gap was tried at other total moments. Other methods began from r²SCAN+rVV10's moments, and on a slab kept an open shell's total. The lowest state is given, and that search can miss a lower one. The values in HSE06-D3(BJ), rev-vdW-DF2 and RPBE are such single points on r²SCAN+rVV10's structures, and not those methods' own minima or saddles. RPBE has no dispersion term, so can put a state that dispersion binds, as it does a large adsorbed molecule, far too high. Short launches in RPBE start each run, seed its spins, and print the charges of r²SCAN+rVV10's orbitals, which they then hold still. Their energies and forces, of which VASP can warn, aren't used.", "search": "Paths were searched with the potential PET-MAD (PET-MAD-S 1.6, learned from r²SCAN without spin), with D3(BJ) added. From 2 choices of reacting atoms it relaxed 218 poses with the bonds half made, tried to climb from 30 of them to saddles, and drove the bonds from 20 other starts, and found 20 paths, repeats included. A second learned potential made 141 further searches for saddles and relaxed 200 poses of the adsorbed gas. The path that is given began as the second potential's proposal. 3 of the lowest paths were then tried in DFT. The record gives one that runs downhill from the gas if there is one, and otherwise the lowest, preferring those without side reactions. Each saddle has a negative curvature in DFT, and was followed down on both sides. A lower path, or another reaction altogether, may exist. Any barrier between the gas and the path's start wasn't searched for in DFT.", "clusters": "A value “on a cluster” is the slab's in HSE06-D3(BJ), plus the named method's less HSE06-D3(BJ)'s on C3H19AlSi4, which is cut from each structure around the reacting atoms, with H on its 9 cut bonds. A gas is its own cluster. Those runs are PySCF's, all-electron and scalar-relativistic (X2C), with density fitting and no counterpoise correction. The functionals are in x2c-TZVPPall with added diffuse functions, and the VV10 and rVV10 terms are evaluated on densities that were converged without them. CCSD(T) is on restricted Hartree–Fock orbitals in x2c-TZVPPall, with a frozen core, and without the empty natural orbitals that MP2 and HSE06 hardly fill. MP2 adds those orbitals and the step to x2c-QZVPPall with diffuse functions, without extrapolating. Whatever the cluster leaves out, such as most of a molecule's binding by dispersion, stays the hybrid's. As a test of the cut, the change from r²SCAN+rVV10 to HSE06-D3(BJ) in the barrier differs by 0.01 eV between cluster and slab, or 1% of that value. In six other cases, ωB97M-V's values on a cluster lay a mean 0.07 eV (6%) from its values on the whole slab in our DFT code, mostly binding more, and 0.19 eV (25%) for one adsorption.", "zero_point_terms": "They are harmonic, from the vibrations of 18 atoms at and around the reacting bonds, with all the others held. Each is for r²SCAN+rVV10's own states, and needn't suit a method whose value is between others. DFT's are from central differences of 0.03 Å, which soften the turning of an X–H, so that a free H₂'s or HF's reads up to about 200i cm⁻¹. "}, "known_errors": ["This sort of step hasn't been checked against measurements. Where 17 of our saddles' energies from the gas were set against experiments, mostly for small molecules on silicon and metals, r²SCAN+rVV10 was off by 0.38 eV on average (70% of their mean size), and too low in 16. On the same structures the error was 0.30 eV (55%) in rev-vdW-DF2, 0.28 eV (51%) in RPBE. These checks, and any counts of repeated searches, are from calculations in our DFT code, another code. On our DFT code's structures for 81 cases, VASP's barriers and energies differed from that code's by a mean 0.016 eV in r²SCAN+rVV10 (1.4% of their mean size), by 0.009 eV or less in HSE06-D3(BJ) and RPBE (under 1%), and by 0.031 eV in rev-vdW-DF2 (3%). In the 38 quickest of 64 cases that were repeated whole, r²SCAN+rVV10's values differed by a median 0.013 eV (1%). But three of those searches ended with another path or site, and had values up to fourfold, or 1.5 eV, apart.", "In 97 random steps of this kind, searched with one potential, a second search with twice the tries found a path more than 0.1 eV lower, or one with no barrier, in 16, where barriers averaged 0.9 eV. Three slower ones hadn't ended, and neither search can find a mechanism that wasn't among its routes.", "In our DFT code, a finer k-mesh moved barriers and reaction energies by under 0.01 eV on average (under 1%), and by 0.17 eV at most.", "Energies are electronic ones, extrapolated to no smearing, with no zero-point, thermal or entropy terms and no spin–orbit coupling. They hold for this slab and coverage, and the slab's size wasn't varied for this case."], "reacting_bonds": {"site_and_mechanism": "at a SiH bonded to three Si, with that group's own hydrogen", "bonds_to_form": ["H67–C74", "Al73–Si49"], "bonds_to_break": ["Si49–H67", "Al73–C74"]}, "outcome": "One saddle was found on the path.", "values": [{"quantity": "barrier", "definition": "The energy of the saddle less that of the path's start.", "eV": {"r²SCAN+rVV10": 0.96, "CCSD(T) on a cluster": 1.3, "HSE06-D3(BJ)": 1.03, "rev-vdW-DF2": 0.95, "RPBE": 1.17, "ωB97M-V on a cluster": 1.34}, "agreement": "The slab's 3 methods with dispersion span 0.08 eV, or 8% of r²SCAN+rVV10's value.", "zero_point_term_to_add_eV": {"r²SCAN+rVV10": 0.01}}, {"quantity": "saddle's energy from the gas", "definition": "The energy of the saddle less that of the reactants apart. It's negative where the saddle lies below the gas's level.", "eV": {"r²SCAN+rVV10": 0.54, "CCSD(T) on a cluster": 0.81, "HSE06-D3(BJ)": 0.48, "rev-vdW-DF2": 0.49, "RPBE": 1.33, "ωB97M-V on a cluster": 0.85}, "agreement": "The slab's 3 methods with dispersion agree on the sign, and span 0.06 eV, or 11% of r²SCAN+rVV10's value. RPBE, without dispersion, has the same sign as r²SCAN+rVV10.", "zero_point_term_to_add_eV": {"r²SCAN+rVV10": 0.04}}, {"quantity": "reverse barrier", "definition": "The energy of the saddle less that of the path's end.", "eV": {"r²SCAN+rVV10": 1.41, "CCSD(T) on a cluster": 1.71, "HSE06-D3(BJ)": 1.52, "rev-vdW-DF2": 1.39, "RPBE": 1.54, "ωB97M-V on a cluster": 1.7}, "agreement": "The slab's 3 methods with dispersion span 0.13 eV, or 9% of r²SCAN+rVV10's value.", "zero_point_term_to_add_eV": {"r²SCAN+rVV10": -0.1}}, {"quantity": "largest rise", "definition": "Each method's own largest rise from one state to a later one, between the reactants and the products, among the states that it calculated. In r²SCAN+rVV10 it's from the path's start to the saddle.", "eV": {"r²SCAN+rVV10": 0.96, "CCSD(T) on a cluster": 1.3, "HSE06-D3(BJ)": 1.03, "rev-vdW-DF2": 0.95, "RPBE": 1.33, "ωB97M-V on a cluster": 1.34}, "agreement": "The slab's 3 methods with dispersion span 0.08 eV, or 8% of r²SCAN+rVV10's value.", "zero_point_term_to_add_eV": {"r²SCAN+rVV10": 0.01}}, {"quantity": "adsorption energy", "definition": "The energy of the path's start less that of the reactants apart. It's negative where the gas binds, before it reacts. Only places near the reacting sites were searched.", "eV": {"r²SCAN+rVV10": -0.42, "CCSD(T) on a cluster": -0.49, "HSE06-D3(BJ)": -0.56, "rev-vdW-DF2": -0.46, "RPBE": 0.15, "ωB97M-V on a cluster": -0.49}, "agreement": "The slab's 3 methods with dispersion agree on the sign, and span 0.14 eV, or 33% of r²SCAN+rVV10's value. RPBE, without dispersion, has the opposite sign to r²SCAN+rVV10.", "zero_point_term_to_add_eV": {"r²SCAN+rVV10": 0.02}}, {"quantity": "reaction energy", "definition": "The energy of the products apart less that of the reactants apart. It's negative where the step releases energy. The surface after was relaxed from this path's end, and may not be in its lowest form.", "eV": {"r²SCAN+rVV10": -0.69, "CCSD(T) on a cluster": -0.74, "HSE06-D3(BJ)": -0.86, "rev-vdW-DF2": -0.74, "RPBE": -0.39, "ωB97M-V on a cluster": -0.67}, "agreement": "The slab's 3 methods with dispersion agree on the sign, and span 0.17 eV, or 25% of r²SCAN+rVV10's value. RPBE, without dispersion, has the same sign as r²SCAN+rVV10.", "zero_point_term_to_add_eV": {"r²SCAN+rVV10": 0.09}}, {"quantity": "reaction energy before anything leaves", "definition": "The energy of the path's end less that of the reactants apart.", "eV": {"r²SCAN+rVV10": -0.87, "CCSD(T) on a cluster": -0.91, "HSE06-D3(BJ)": -1.05, "rev-vdW-DF2": -0.9, "RPBE": -0.22, "ωB97M-V on a cluster": -0.85}, "agreement": "The slab's 3 methods with dispersion agree on the sign, and span 0.18 eV, or 21% of r²SCAN+rVV10's value. RPBE, without dispersion, has the same sign as r²SCAN+rVV10.", "zero_point_term_to_add_eV": {"r²SCAN+rVV10": 0.13}}, {"quantity": "desorption energy of what leaves", "definition": "The energy of the products apart less that of the path's end. It includes the surface's relaxation afterwards, and no barrier to it was searched for.", "eV": {"r²SCAN+rVV10": 0.18, "CCSD(T) on a cluster": 0.16, "HSE06-D3(BJ)": 0.19, "rev-vdW-DF2": 0.15, "RPBE": -0.17, "ωB97M-V on a cluster": 0.19}, "agreement": "The slab's 3 methods with dispersion agree on the sign, and span 0.04 eV, or 22% of r²SCAN+rVV10's value. RPBE, without dispersion, has the opposite sign to r²SCAN+rVV10.", "zero_point_term_to_add_eV": {"r²SCAN+rVV10": -0.05}}], "rate_constants": {"about": "log₁₀ of rates in s⁻¹ over one saddle at one site, by harmonic transition-state theory. Each takes its method's energies, and r²SCAN+rVV10's quantum vibrations of the atoms that the zero-point terms cover, with those under 50 cm⁻¹ raised to that. The spread is that of the methods with dispersion. It isn't the whole error, since tunnelling, other paths, anharmonic motion and the other atoms' entropy are left out. None is given where a barrier is too low for the theory, or from a molecule that the method binds by under 3kT. They haven't been checked against measurements, and aren't rates of growth or etching.", "tables": [{"of": "From the gas over the saddle. It's for a free site and an ideal gas at 1 Torr, and holds while adsorbed molecules mostly desorb again. None is given where they would mostly fill the site.", "rates": [{"celsius": 100, "log10_per_second": {"r²SCAN+rVV10": -8.0, "CCSD(T) on a cluster": -11.6, "HSE06-D3(BJ)": -7.1, "rev-vdW-DF2": -7.2, "RPBE": -18.5, "ωB97M-V on a cluster": -12.1}, "spread_in_decades": 5.0}, {"celsius": 200, "log10_per_second": {"r²SCAN+rVV10": -6.3, "CCSD(T) on a cluster": -9.1, "HSE06-D3(BJ)": -5.5, "rev-vdW-DF2": -5.7, "RPBE": -14.6, "ωB97M-V on a cluster": -9.5}, "spread_in_decades": 4.0}, {"celsius": 300, "log10_per_second": {"r²SCAN+rVV10": -5.1, "CCSD(T) on a cluster": -7.4, "HSE06-D3(BJ)": -4.5, "rev-vdW-DF2": -4.6, "RPBE": -12.0, "ωB97M-V on a cluster": -7.8}, "spread_in_decades": 3.3}, {"celsius": 400, "log10_per_second": {"r²SCAN+rVV10": -4.3, "CCSD(T) on a cluster": -6.3, "HSE06-D3(BJ)": -3.8, "rev-vdW-DF2": -3.9, "RPBE": -10.1, "ωB97M-V on a cluster": -6.6}, "spread_in_decades": 2.8}]}, {"of": "From the path's start over the saddle. The molecule can desorb instead, so this doesn't rank gases by how readily they react.", "rates": [{"celsius": 100, "log10_per_second": {"r²SCAN+rVV10": -1.3, "CCSD(T) on a cluster": -5.9, "HSE06-D3(BJ)": -2.3, "rev-vdW-DF2": -1.1, "RPBE": null, "ωB97M-V on a cluster": -6.4}, "spread_in_decades": 5.3}, {"celsius": 200, "log10_per_second": {"r²SCAN+rVV10": 1.4, "CCSD(T) on a cluster": -2.2, "HSE06-D3(BJ)": 0.7, "rev-vdW-DF2": 1.6, "RPBE": null, "ωB97M-V on a cluster": -2.6}, "spread_in_decades": 4.2}, {"celsius": 300, "log10_per_second": {"r²SCAN+rVV10": 3.2, "CCSD(T) on a cluster": 0.3, "HSE06-D3(BJ)": 2.6, "rev-vdW-DF2": 3.4, "RPBE": null, "ωB97M-V on a cluster": -0.1}, "spread_in_decades": 3.5}, {"celsius": 400, "log10_per_second": {"r²SCAN+rVV10": 4.5, "CCSD(T) on a cluster": 2.0, "HSE06-D3(BJ)": 4.0, "rev-vdW-DF2": 4.6, "RPBE": null, "ωB97M-V on a cluster": 1.6}, "spread_in_decades": 3.0}]}, {"of": "Backwards from the path's end over the saddle. The molecule can desorb instead, so this doesn't rank gases by how readily they react.", "rates": [{"celsius": 100, "log10_per_second": {"r²SCAN+rVV10": -6.9, "CCSD(T) on a cluster": -11.0, "HSE06-D3(BJ)": -8.4, "rev-vdW-DF2": -6.6, "RPBE": null, "ωB97M-V on a cluster": -10.8}, "spread_in_decades": 4.4}, {"celsius": 200, "log10_per_second": {"r²SCAN+rVV10": -3.2, "CCSD(T) on a cluster": null, "HSE06-D3(BJ)": -4.5, "rev-vdW-DF2": null, "RPBE": null, "ωB97M-V on a cluster": -6.4}}]}]}, "notes": ["A separate search over sites and conformers found no product of this equation alone that lies more than 0.05 eV below this path's.", "HSE06-D3(BJ)'s exact exchange is on VASP's coarser grid (PRECFOCK = Fast). "], "states": {"about": "All of these are r²SCAN+rVV10's, unless a key names another method. An atom's number is its place in the cell, and a bonded neighbour is any atom within about 1.3 times the sum of the covalent radii, which at a saddle can be a mere contact. Energies count from the surface before the step, with any arriving gas far away. An imaginary wavenumber is from DFT's curvature along a direction that the optimiser's model gave, so its size is roughly a lower limit. Stiff vibrations are the harmonic ones above 1300 cm⁻¹, of the atoms around the reacting bonds alone. A slab's gap and edges are those of the whole thin slab at its k-points, surface states and underside included, so they aren't the material's own. Those points omit Γ, so they can overstate even the slab's gap, and serve only to compare states. Where a molecule has no bound empty level, its LUMO is a state of its box. The dipole is the whole cell's, and is positive where its positive end is on top. Bader's charges are left out where their basins were doubtful, and on a slab with covalent bonds between like atoms, where their signs can mislead. Hirshfeld's are on another scale, and are usually several times smaller. ", "in_order": [{"state": "the surface before the step", "is": "a minimum", "lengths_Å": {"Si49–H67": 1.5}, "stiff_vibrations_per_cm": [2145], "bonded_neighbours_Å": {"Si49": "H67 1.50, Si40 2.35, Si39 2.35, Si37 2.35", "H67": "Si49 1.50"}, "hirshfeld_charges_e": {"Si49": 0.06, "H67": -0.07}, "gap_eV": {"r²SCAN+rVV10": 1.43, "HSE06-D3(BJ)": 1.85}, "band_edges_from_the_vacuum_eV": {"r²SCAN+rVV10": {"highest_filled": -5.05, "lowest_empty": -3.62}, "HSE06-D3(BJ)": {"highest_filled": -5.27, "lowest_empty": -3.42}}, "dipole_e_Å": 0.0}, {"state": "the arriving gas", "is": "a molecule of AlC₃H₉", "lengths_Å": {"Al73–C74": 1.95}, "bonded_neighbours_Å": {"Al73": "C78 1.95, C74 1.95, C82 1.95", "C74": "H77 1.09, H76 1.10, H75 1.10, Al73 1.95"}, "hirshfeld_charges_e": {"Al73": 0.58, "C74": -0.28}, "homo_lumo_gap_eV": {"r²SCAN+rVV10": 5.73, "HSE06-D3(BJ)": 6.39}}, {"state": "the path's start", "is": "a minimum", "energy_eV": -0.42, "lengths_Å": {"H67–C74": 2.99, "Al73–Si49": 3.59, "Si49–H67": 1.51, "Al73–C74": 1.96}, "bonded_neighbours_Å": {"Si49": "H67 1.51, Si40 2.34, Si39 2.34, Si37 2.35", "H67": "Si49 1.51", "Al73": "C82 1.96, C74 1.96, C78 1.96", "C74": "H77 1.09, H76 1.10, H75 1.10, Al73 1.96"}, "hirshfeld_charges_e": {"Si49": 0.09, "H67": -0.07, "Al73": 0.48, "C74": -0.28}, "gap_eV": {"r²SCAN+rVV10": 1.43, "HSE06-D3(BJ)": 1.85}, "dipole_e_Å": -0.18}, {"state": "the saddle", "is": "a saddle", "energy_eV": 0.54, "lengths_Å": {"H67–C74": 1.59, "Al73–Si49": 2.77, "Si49–H67": 1.83, "Al73–C74": 2.1}, "angles_deg": {"Si49–H67–C74": 178, "Al73–C74–H67": 53, "H67–Si49–Al73": 37, "C74–Al73–Si49": 88}, "imaginary_wavenumber_per_cm": 1050, "bonded_neighbours_Å": {"Si49": "H67 1.83, Si37 2.36, Si40 2.36, Si39 2.36, Al73 2.77", "H67": "Al73 1.70, Si49 1.83", "Al73": "H67 1.70, C82 1.95, C78 1.95, C74 2.10, Si49 2.77", "C74": "H77 1.09, H76 1.09, H75 1.10, Al73 2.10"}, "hirshfeld_charges_e": {"Si49": 0.01, "H67": -0.01, "Al73": 0.41, "C74": -0.19}, "gap_eV": {"r²SCAN+rVV10": 1.43, "HSE06-D3(BJ)": 1.86}, "dipole_e_Å": 0.16}, {"state": "the path's end", "is": "a minimum", "energy_eV": -0.87, "lengths_Å": {"H67–C74": 1.1, "Al73–Si49": 2.47, "Si49–H67": 3.3, "Al73–C74": 3.02}, "bonded_neighbours_Å": {"Si49": "Si37 2.35, Si40 2.36, Si39 2.36, Al73 2.47", "H67": "C74 1.10", "Al73": "C82 1.95, C78 1.95, Si49 2.47", "C74": "H77 1.09, H75 1.09, H76 1.09, H67 1.10"}, "hirshfeld_charges_e": {"Si49": -0.06, "H67": 0.03, "Al73": 0.43, "C74": -0.14}, "gap_eV": {"r²SCAN+rVV10": 1.43, "HSE06-D3(BJ)": 1.85}, "dipole_e_Å": 0.24}, {"state": "the surface after the step", "is": "a minimum", "lengths_Å": {"Al73–Si49": 2.47}, "bonded_neighbours_Å": {"Si49": "Si37 2.35, Si40 2.35, Si39 2.36, Al73 2.47", "Al73": "C82 1.95, C78 1.95, Si49 2.47"}, "hirshfeld_charges_e": {"Si49": -0.06, "Al73": 0.47}, "gap_eV": {"r²SCAN+rVV10": 1.43, "HSE06-D3(BJ)": 1.85}, "band_edges_from_the_vacuum_eV": {"r²SCAN+rVV10": {"highest_filled": -4.8, "lowest_empty": -3.37}, "HSE06-D3(BJ)": {"highest_filled": -5.05, "lowest_empty": -3.2}}, "dipole_e_Å": 0.17}, {"state": "the leaving gas", "is": "a molecule of CH₄", "lengths_Å": {"H67–C74": 1.09}, "bonded_neighbours_Å": {"H67": "C74 1.09", "C74": "H76 1.09, H77 1.09, H75 1.09, H67 1.09"}, "hirshfeld_charges_e": {"H67": 0.04, "C74": -0.16}, "homo_lumo_gap_eV": {"r²SCAN+rVV10": 9.67, "HSE06-D3(BJ)": 10.15}}]}, "structures": {"about": "Positions in Å of the reacting groups and the atoms that hold them, with the vacuum along +z. The slab is periodic in its plane, so two bonded atoms may be printed a cell apart. The minima and saddles are r²SCAN+rVV10's.", "the path's start": "Si37 5.75 5.55 13.77; Si39 7.69 2.20 13.77; Si40 9.62 5.56 13.77; Si49 7.69 4.44 14.48; H67 7.69 4.44 15.99; Al73 7.71 4.41 18.06; C74 8.34 6.25 18.28; H75 8.24 6.54 19.33; H76 7.77 6.98 17.70; H77 9.40 6.38 18.02; C78 5.79 4.03 18.21; H79 5.15 4.89 18.00; H80 5.56 3.72 19.24; H81 5.46 3.20 17.57; C82 8.99 2.93 18.22; H83 9.88 3.06 17.61; H84 9.33 2.87 19.27; H85 8.56 1.95 17.98", "the saddle": "Si37 5.78 5.53 13.79; Si39 7.70 2.23 13.81; Si40 9.59 5.54 13.78; Si49 7.69 4.44 14.65; H67 7.90 5.24 16.28; Al73 7.58 3.98 17.37; C74 8.13 5.98 17.67; H75 7.87 5.87 18.74; H76 7.58 6.84 17.31; H77 9.20 6.16 17.60; C78 5.73 3.73 17.94; H79 5.13 4.64 17.80; H80 5.75 3.51 19.01; H81 5.20 2.91 17.45; C82 9.09 2.91 17.97; H83 10.00 3.06 17.38; H84 9.32 3.21 19.00; H85 8.89 1.83 17.99", "the path's end": "Si37 5.78 5.53 13.78; Si39 7.69 2.25 13.76; Si40 9.59 5.53 13.79; Si49 7.68 4.44 14.63; H67 7.89 6.46 17.23; Al73 7.60 4.06 17.08; C74 8.14 6.80 18.25; H75 7.56 6.26 18.99; H76 7.89 7.86 18.29; H77 9.21 6.65 18.42; C78 5.87 4.07 17.99; H79 5.30 4.98 17.80; H80 6.01 3.97 19.07; H81 5.24 3.23 17.67; C82 9.19 3.43 18.01; H83 10.13 3.59 17.48; H84 9.26 3.89 19.00; H85 9.09 2.34 18.18"}, "run_times": ["search for the step's paths with the learned potential PET-MAD and D3(BJ) (85 atoms): 1,126 s on 16 vCPUs (Intel Xeon).", "first guesses at the step's saddles with the learned potential PET-MAD and D3(BJ) (85 atoms): 293 s on 16 vCPUs (Intel Xeon).", "searches for saddles and their ends with a learned potential, and not DFT, 3 runs (85 atoms): 11 to 55 s each on one shared H100.", "relaxations with a learned potential, and not DFT, 2 runs (80 to 85 atoms): 18 to 22 s each on one shared H100.", "checks of the proposed structures with the learned potential PET-MAD and D3(BJ), 2 runs (85 atoms): 33 to 61 s each on 8 vCPUs (AMD EPYC).", "search for the lowest product with the learned potential PET-MAD and D3(BJ) (85 atoms): 130 s on 16 vCPUs (AMD EPYC).", "single points of a molecule or a capped cluster in HSE06-D3(BJ), ωB97M-V, r²SCAN+rVV10, in a triple-zeta basis, in PySCF, 7 runs (5 to 27 atoms): 18 to 465 s each on 8 vCPUs (AMD EPYC, Intel Xeon).", "CCSD(T) of a molecule or a capped cluster in a triple-zeta basis, with MP2 in a quadruple-zeta one, in PySCF, 3 runs (5 to 14 atoms): 11 to 125 s each on 8 vCPUs (AMD EPYC, Intel Xeon).", "CCSD(T) of a molecule or a capped cluster in a triple-zeta basis, with MP2 in a quadruple-zeta one, in PySCF, 4 runs (22 to 27 atoms): 375 to 1,148 s each on 16 vCPUs (AMD EPYC)."]}